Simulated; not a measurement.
{"formula": "RbNbO(AsO4)Cl", "space_group": "P4/nmm", "property": "effective masses", "method": {"name": "r²SCAN without spin–orbit coupling or phonons, as the bare bands' conductivity masses, averaged over each edge's carriers at 300 K", "program": "The DFT code and BoltzTraP2 26.3.1"}, "notes": ["A carrier's mass is the harmonic mean over directions.", "The distance to the next band is the least at one k-point, among the states within 0.1 eV of the edge.", "Values are capped at 50 mₑ. A heavier mass is only rough, and the interpolation's noise can make it far too light.", "Coordinates of k are in the reciprocal axes of the conventional cell.", "The remaining notes are on the crystal's structure and ground state.", "In a wide-gap oxide of Ti, V, Nb, Ta, Mo or W, the gap in r²SCAN is typically 0 to 15% below the measured edge of absorption, by our tests."], "caution": "Some of these results are doubtful; see the notes after them.", "structure": {"origin_choice": 2, "cell": {"a": 6.685, "c": 7.773}, "sites": [["Rb", "2a", 0.75, 0.25, 0], ["Nb", "2c", 0.25, 0.25, 0.4003], ["As", "2b", 0.75, 0.25, 0.5], ["O", "2c", 0.25, 0.25, 0.6199], ["O", "8i", 0.25, 0.5523, 0.3658], ["Cl", "2c", 0.25, 0.25, 0.0556]], "relaxed_in": "r²SCAN", "starting_structure": "a calculated one from the Materials Project"}, "values": {"electron_mass_mₑ": 3.4, "electron_masses_by_direction_mₑ": {"in the ab plane": 2.3, "along c": "over 50"}, "electron_density_of_states_mass_mₑ": 8.7, "effective_density_of_conduction_states_at_300_K_per_cm3": 6.4e+20, "conduction_bottom_at": "M", "distance_to_the_next_conduction_band_eV": 0.0, "hole_mass_mₑ": 2.0, "hole_masses_by_direction_mₑ": {"in the ab plane": 22, "along c": 0.72}, "hole_density_of_states_mass_mₑ": 11, "effective_density_of_valence_states_at_300_K_per_cm3": 8.9e+20, "valence_top_at": "near k = (0.2, 0.2, 0)", "distance_to_the_next_valence_band_eV": 0.0}, "ground_state": {"method": "r²SCAN", "program": "dft", "energy_above_hull_meV_per_atom": 10, "magnetic_order": "none"}, "notes_on_the_results": {"notes": ["Electrons, whose edge lies at M: 2.30 mₑ in the ab plane and over 270 along c, with a harmonic mean of 3.44. Their density-of-states mass, with all bands and valleys, is 8.67 mₑ. Two bands meet at the edge."], "on_the_method": {"known_error": "We have no test on bands as narrow as its electrons', whose masses depend strongly on the functional, and whose real carriers often hop as small polarons, while in our tests the holes' masses of nine semiconductors were 13% off HSE06's."}}, "run_times": {"this_property": ["r²SCAN single point with band energies, 2 runs (18 atoms, 36 k-points): 8 s (bands at 1 k-point) and 18 s (bands at 24 k-points) on 4 vCPUs (AMD EPYC).", "r²SCAN single point with band energies, 4 runs (18 atoms, 36 k-points): from 15 s (bands at 141 k-points) to 20 s (bands at 320 k-points) on 16 vCPUs (AMD EPYC), summing to 72 s.", "BoltzTraP2, band interpolation and Boltzmann transport (18 atoms, 10 bands, 378 irreducible k-points): 8 s on 4 vCPUs (AMD EPYC).", "Together these used 21 vCPU-minutes."]}}